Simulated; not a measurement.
{"formula": "C5H2N4", "space_group": "Pca2_1", "property": "orbital make-up of the electronic states", "method": {"name": "r²SCAN+rVV10, with Löwdin's projections of the states", "program": "our DFT code", "known_error": "In our tests on 61 crystals, our DFT code and VASP agreed within 0.05 eV on a centre and 1 point on a share nine times in ten, but another choice of orbitals often changes a share by 10 to 60% of itself, and typically moves a centre by 0.1 eV, or by 0.3 for an early metal's d and 0.7 for a metal's p."}, "notes": ["Our DFT code projects the states on free atoms' orbitals, made orthogonal by Löwdin's method, and our own script averages over energy, so counts and shares are approximate.", "A shell's centre is the mean energy of the middle 80% of its filled states, over all its element's atoms, and its marks are the means around their 10% and 90% points. Its count includes its share of the bonds, so a formally empty shell has one too.", "Energies are from the valence-band top, and states are counted down to −12 eV. A shell may have gaps between its marks, so its centre is a mean and needn't be a level. Weight in a distant band can pull a mark far out, and the centre too.", "The shares of the highest filled and the lowest empty state are means over any states that are degenerate with them. Those within 0.3 eV can differ, since a flatter band nearby can outweigh that state.", "The rest of the states lies in shells that aren't named, such as most elements' outer s, or in no orbital, as between the atoms.", "The remaining notes are on the crystal's structure and ground state.", "In a crystal of molecules, the gap in r²SCAN+rVV10 was typically 35 to 45% narrower than by G₀W₀ in our tests."], "caution": "Some of these results are doubtful; see the notes after them.", "structure": {"cell": {"a": 13.097, "b": 5.719, "c": 6.873}, "sites": [["C", "4a", 0.0067, 0.0107, -0.0044], ["C", "4a", 0.0768, 0.4102, 0.1723], ["C", "4a", 0.1124, 0.0532, 0], ["C", "4a", 0.1509, 0.2513, 0.0931], ["C", "4a", 0.1745, 0.8849, 0.9091], ["H", "4a", 0.1947, 0.198, 0.5658], ["H", "4a", 0.2336, 0.4604, 0.6807], ["N", "4a", 0.0149, 0.5313, 0.2363], ["N", "4a", 0.0796, 0.0314, 0.4911], ["N", "4a", 0.2214, 0.7428, 0.829], ["N", "4a", 0.2481, 0.3049, 0.1162]], "relaxed_in": "r²SCAN+rVV10", "starting_structure": "a measured one from the Crystallography Open Database"}, "values": {"filled_shells": {"C 2p": {"electrons_per_atom": 2.3, "centre_eV": -5.18, "lower_mark_eV": -9.8, "upper_mark_eV": -2.1}, "H 1s": {"electrons_per_atom": 0.4, "centre_eV": -7.96, "lower_mark_eV": -10.1, "upper_mark_eV": -6.5}, "N 2p": {"electrons_per_atom": 3.6, "centre_eV": -3.88, "lower_mark_eV": -7.9, "upper_mark_eV": -1.8}}, "shares_within_0.3_eV_of_the_valence_band_top_percent": {"N 2p": 59, "C 2p": 39, "the rest": 1}, "shares_within_0.3_eV_of_the_conduction_band_bottom_percent": {"N 2p": 49, "C 2p": 48, "the rest": 3}, "shares_of_the_highest_filled_state_percent": {"N 2p": 57, "C 2p": 42, "the rest": 1}, "shares_of_the_lowest_empty_state_percent": {"C 2p": 48, "N 2p": 48, "the rest": 4}}, "ground_state": {"method": "r²SCAN+rVV10", "program": "our DFT code", "energy_above_hull_meV_per_atom": 398, "magnetic_order": "none"}, "notes_on_the_results": {"notes": ["What a shell has below the lowest energy that is counted, as in the 2s bands of N, O and F, is left out, so its count can be short. That limit may run through a band here, so the marks and centres of H 1s may depend on it.", "The remaining notes are on the crystal's structure and ground state.", "Its volume ends 6% smaller than in the measured structure from which it began. The calculation leaves out thermal and zero-point expansion."]}, "run_times": {"this_property": ["Our DFT code, r²SCAN+rVV10 single point with density of states (44 atoms, 60 k-points, 400-point k-mesh for the density of states): 2.7 min on 16 vCPUs (Intel Xeon)."]}}